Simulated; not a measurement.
{"material": "amorphous SiO₂/largely crystalline HfO₂ with an oxide layer of 75% Ta and 25% Mg", "family": "dipole layers between amorphous silica and largely crystalline hafnia", "design": {"dopant": "Mg", "codopant": "Ta", "share": 75}, "added_cations_1e14_per_cm2": {"Mg": 1.81, "Ta": 5.44}, "method": "Learned potentials made this structure. NEP89 quenched the two films, and PET-MAD relaxed them, and then, with every mass set to 25 u, melted the middle of the stack at 5000 K, held it at 3200 K for 4.5 ps, cooled it to 1400 K in 9 ps and then to 100 K, and relaxed it. r²SCAN at 500 eV (PAW, Γ point, dipole correction) then relaxed it for up to 12 steps, towards 0.12 eV/Å. Atoms tagged 0 stayed where the potentials put them, and those tagged 2 moved as one body. The undoped stacks' and crystalline oxides' values were calculated beforehand in the DFT code, with the same PAW files. A threshold shift is the vacuum step of a blank, which is the same stack with a layer of HfO₂, less this stack's.", "check_against_measurements": "This method missed its check: for six elements, differences between mean shifts were 0.32 V off, where 0.25 was allowed and predicting no change gives 0.44. That supports a large change's direction, and not its size. The other quantities are unchecked.", "limits": "There is no silicon channel, gate metal or fixed charge, and the layer was put at the interface by hand. The potentials have no explicit long-range electrostatics. PET-MAD's energies favour large dipoles more than r²SCAN's do, so it probably exaggerates differences between layers. The slab's free faces can set its gap. The melt's height is fixed by an assumed volume for each oxide, which the added thickness mostly repeats.", "note": "This is one small glass. Its step scatters from glass to glass by 0.6 to 1.2 V, depending on the layer, so only the mean of many is a prediction. A state's shares are as the DFT code divides it among the atoms, and another division would give other shares.", "zero_of_the_shifts": "The blank only adds HfO₂ to HfO₂, which should shift nothing, yet its vacuum step lies 0.26 ± 0.05 V from that of the stack with no layer, for an unknown cause. So the zero of these shifts is unsure by about that much, and those from the blank were mostly more negative than the measured ones. This layer's mean shift is negative from the blank and positive from the stack with no layer, so the calculation doesn't show which way it moves a threshold.", "threshold_shift_of_all_cells_V": {"mean": -0.148, "standard_error": 0.067, "cells": 127, "mean_from_the_stack_with_no_layer": 0.116}, "r2SCAN": {"vacuum_step_hafnia_less_silica_eV": -1.054, "slab_gap_eV": 3.884, "highest_filled_state_shares": {"Si": 0.0, "O": 0.96, "Hf": 0.03, "Ta": 0.01, "Mg": 0.0}, "lowest_empty_state_shares": {"Si": 0.0, "O": 0.37, "Hf": 0.09, "Ta": 0.53, "Mg": 0.01}, "threshold_shift_V": -0.878, "largest_force_left_eV_per_angstrom": 0.106, "dopants": {"Mg": {"effective_coordination_number": 4.24, "oxygen_bond_angstrom": 2.032, "share_of_its_oxygens_on_Si": 0.5, "share_of_its_oxygens_on_Hf": 0.5}, "Ta": {"effective_coordination_number": 4.7, "oxygen_bond_angstrom": 1.925, "share_of_its_oxygens_on_Si": 0.14, "share_of_its_oxygens_on_Hf": 0.55}}, "Si_O_Si_bridges": 45, "oxygens_on_one_Si": 6, "O_O_bonds": 0}, "structure_from_the_learned_potentials": {"cell_angstrom": [10.5, 10.5, 29.0], "elements": "Si O O O O Si Si O O O Si O Si O O Si Si O Si Si O O O O O O O Si O O Si O O O O O O O Si O Si Si O O Si O Si O O O O Si O O O O Si O O O Si O O Si O O Si O O Si Si Si O Hf Hf O O O O O O O O Hf O Hf O O O O O Hf O Hf O Hf O O O O O Hf Hf O O Hf Hf O O O O O Hf Hf O O O O Hf Hf O O O O Hf Hf O O O O Hf Hf O O Hf Hf O Hf Hf O O O Hf O O Ta Ta O O Mg O O O O Ta O O O O O O O Mg Ta O Ta O Ta O", "tags": "0000010110110111001010101011001011000011011001010110110111100001101001002212221211111122212121211221211122121112221111221221121112222221122122111111111111111111111111111", "positions_angstrom": [[2.89, 8.423, 5.607], [7.888, 6.806, 5.955], [8.286, 2.009, 6.934], [9.665, 8.575, 5.459], [4.387, 8.602, 5.032], [8.812, 2.878, 11.363], [6.776, 9.222, 8.489], [4.179, 3.533, 9.45], [0.924, 4.744, 12.94], [8.072, 8.752, 7.625], [0.044, 9.556, 12.083], [0.039, 5.461, 10.35], [1.938, 3.24, 6.674], [7.278, 0.06, 9.266], [8.189, 10.096, 15.308], [9.003, 5.392, 9.746], [1.843, 8.073, 8.148], [3.144, 2.26, 6.194], [8.249, 7.286, 11.929], [1.388, 6.0, 6.149], [5.922, 2.041, 10.363], [4.971, 0.527, 5.442], [1.568, 8.928, 12.185], [1.742, 9.541, 5.25], [8.384, 3.961, 10.218], [8.966, 5.626, 8.143], [8.235, 6.609, 10.447], [9.743, 0.134, 14.975], [0.643, 9.047, 7.607], [0.4, 2.81, 6.37], [0.451, 1.312, 9.955], [2.182, 4.626, 5.911], [4.118, 8.274, 11.452], [2.786, 0.142, 15.759], [7.006, 9.18, 5.197], [5.868, 2.868, 5.886], [1.496, 6.551, 7.68], [10.315, 5.756, 5.851], [2.541, 8.042, 11.253], [6.074, 8.307, 9.635], [8.16, 8.385, 6.03], [6.828, 0.76, 10.658], [8.095, 1.412, 11.403], [10.125, 0.452, 5.979], [8.85, 5.644, 6.52], [2.075, 1.606, 9.929], [0.329, 9.528, 6.069], [2.121, 8.184, 9.71], [4.987, 1.571, 7.946], [10.352, 2.501, 10.913], [2.111, 6.5, 11.748], [9.874, 1.693, 6.951], [0.125, 10.434, 10.715], [5.854, 1.785, 17.119], [2.157, 7.042, 5.172], [6.726, 7.838, 12.143], [5.691, 8.621, 11.194], [2.23, 4.051, 10.855], [9.376, 8.464, 11.875], [5.635, 9.435, 7.362], [4.702, 1.822, 6.353], [6.578, 3.609, 8.248], [3.113, 8.473, 7.224], [1.212, 5.131, 11.371], [10.22, 10.399, 13.418], [1.97, 3.516, 8.259], [2.648, 3.114, 9.638], [10.328, 1.296, 8.436], [8.047, 4.34, 6.056], [5.464, 2.712, 9.0], [7.188, 3.207, 6.778], [5.518, 9.542, 5.748], [3.484, 2.204, 22.141], [10.483, 0.734, 23.534], [10.394, 0.725, 19.923], [6.979, 2.204, 22.145], [5.228, 4.692, 23.91], [5.234, 7.133, 23.961], [5.258, 8.701, 20.239], [5.235, 9.941, 23.907], [6.776, 3.47, 15.231], [3.468, 8.025, 16.76], [7.37, 9.663, 17.881], [4.237, 7.454, 18.744], [8.613, 6.258, 13.092], [0.024, 4.511, 19.778], [10.48, 4.732, 21.953], [10.478, 7.455, 22.148], [10.488, 9.983, 21.949], [0.323, 6.466, 19.834], [1.736, 9.938, 23.905], [6.994, 9.782, 19.872], [3.48, 4.733, 21.955], [3.642, 4.41, 19.637], [10.481, 2.207, 22.147], [6.787, 2.194, 18.906], [5.473, 0.741, 19.608], [3.481, 7.453, 22.151], [8.729, 4.692, 23.909], [8.155, 6.52, 19.19], [6.986, 7.451, 22.142], [1.807, 9.377, 17.199], [6.97, 5.174, 19.844], [8.763, 7.439, 16.669], [1.735, 1.88, 23.957], [3.484, 0.734, 23.532], [9.936, 3.0, 16.948], [8.727, 7.136, 23.968], [6.532, 4.148, 18.101], [8.731, 8.804, 20.341], [1.761, 0.857, 20.568], [3.487, 9.978, 21.95], [6.982, 5.985, 23.538], [8.73, 3.322, 22.436], [4.606, 5.393, 16.305], [0.258, 10.032, 16.033], [5.151, 5.98, 19.878], [1.824, 3.762, 20.324], [6.98, 0.736, 23.536], [8.731, 8.572, 22.433], [0.209, 9.702, 18.733], [1.729, 4.688, 23.909], [8.735, 9.944, 23.901], [5.451, 3.393, 20.291], [9.764, 7.733, 18.876], [1.731, 8.569, 22.433], [0.752, 7.569, 17.352], [5.816, 8.794, 15.178], [1.244, 2.574, 16.088], [5.229, 1.885, 23.964], [5.23, 3.324, 22.436], [5.234, 8.57, 22.434], [1.725, 7.13, 23.963], [6.982, 9.981, 21.952], [10.476, 5.984, 23.539], [10.346, 6.192, 16.171], [8.293, 2.116, 17.466], [1.732, 3.322, 22.433], [3.478, 5.983, 23.541], [10.233, 4.861, 17.772], [8.729, 1.884, 23.963], [6.982, 4.729, 21.954], [3.473, 0.143, 19.902], [4.066, 2.751, 15.358], [5.949, 10.2, 11.499], [7.384, 4.932, 13.927], [7.288, 8.594, 16.391], [6.183, 4.713, 12.703], [3.567, 7.028, 14.114], [10.287, 3.346, 14.013], [9.482, 1.766, 15.08], [1.68, 5.312, 15.515], [5.89, 7.528, 17.386], [8.754, 3.509, 12.834], [1.849, 6.239, 13.988], [8.202, 0.968, 19.888], [6.571, 6.345, 14.963], [0.064, 2.428, 18.831], [9.461, 4.491, 15.374], [2.942, 5.981, 18.751], [2.649, 0.714, 18.131], [2.841, 8.897, 19.178], [7.428, 1.568, 15.794], [4.813, 7.179, 15.589], [8.607, 3.794, 20.251], [2.877, 1.816, 16.518], [3.762, 3.25, 17.918], [5.319, 3.637, 16.524], [0.478, 7.314, 14.452]]}, "structure_after_r2SCAN": {"cell_angstrom": [10.5, 10.5, 29.0], "elements": "Si O O O O Si Si O O O Si O Si O O Si Si O Si Si O O O O O O O Si O O Si O O O O O O O Si O Si Si O O Si O Si O O O O Si O O O O Si O O O Si O O Si O O Si O O Si Si Si O Hf Hf O O O O O O O O Hf O Hf O O O O O Hf O Hf O Hf O O O O O Hf Hf O O Hf Hf O O O O O Hf Hf O O O O Hf Hf O O O O Hf Hf O O O O Hf Hf O O Hf Hf O Hf Hf O O O Hf O O Ta Ta O O Mg O O O O Ta O O O O O O O Mg Ta O Ta O Ta O", "tags": "0000010110110111001010101011001011000011011001010110110111100001101001002212221211111122212121211221211122121112221111221221121112222221122122111111111111111111111111111", "positions_angstrom": [[2.89, 8.423, 5.607], [7.888, 6.806, 5.955], [8.286, 2.009, 6.934], [9.665, 8.575, 5.459], [4.387, 8.602, 5.032], [8.855, 2.902, 11.374], [6.776, 9.222, 8.489], [4.191, 3.546, 9.429], [1.02, 4.744, 12.933], [8.072, 8.752, 7.625], [0.127, 9.556, 12.06], [0.087, 5.481, 10.347], [1.938, 3.24, 6.674], [7.271, 0.076, 9.248], [8.419, 10.049, 15.358], [9.048, 5.405, 9.746], [1.843, 8.073, 8.148], [3.144, 2.26, 6.194], [8.337, 7.301, 11.908], [1.388, 6.0, 6.149], [5.913, 2.033, 10.366], [4.971, 0.527, 5.442], [1.648, 8.935, 12.154], [1.742, 9.541, 5.25], [8.427, 3.978, 10.222], [8.966, 5.626, 8.143], [8.282, 6.631, 10.426], [9.942, 0.112, 14.982], [0.643, 9.047, 7.607], [0.4, 2.81, 6.37], [0.476, 1.314, 9.945], [2.182, 4.626, 5.911], [4.186, 8.279, 11.429], [3.054, 0.122, 15.698], [7.006, 9.18, 5.197], [5.868, 2.868, 5.886], [1.496, 6.551, 7.68], [10.315, 5.756, 5.851], [2.613, 8.043, 11.23], [6.119, 8.298, 9.641], [8.16, 8.385, 6.03], [6.854, 0.773, 10.653], [8.118, 1.448, 11.38], [10.125, 0.452, 5.979], [8.85, 5.644, 6.52], [2.1, 1.601, 9.903], [0.329, 9.528, 6.069], [2.16, 8.187, 9.696], [4.987, 1.571, 7.946], [10.387, 2.5, 10.914], [2.217, 6.492, 11.699], [9.874, 1.693, 6.951], [0.177, 10.43, 10.691], [6.137, 1.846, 17.135], [2.157, 7.042, 5.172], [6.812, 7.838, 12.146], [5.763, 8.616, 11.205], [2.251, 4.047, 10.839], [9.451, 8.482, 11.833], [5.635, 9.435, 7.362], [4.702, 1.822, 6.353], [6.578, 3.609, 8.248], [3.113, 8.473, 7.224], [1.264, 5.149, 11.372], [10.331, 10.389, 13.398], [1.97, 3.516, 8.259], [2.665, 3.111, 9.627], [10.328, 1.296, 8.436], [8.047, 4.34, 6.056], [5.47, 2.709, 9.0], [7.188, 3.207, 6.778], [5.518, 9.542, 5.748], [3.811, 2.294, 22.152], [10.811, 0.824, 23.546], [10.701, 0.738, 19.96], [7.307, 2.294, 22.157], [5.556, 4.782, 23.922], [5.562, 7.223, 23.973], [5.538, 8.803, 20.242], [5.563, 10.031, 23.919], [7.067, 3.564, 15.29], [3.684, 8.066, 16.746], [7.854, 9.394, 17.95], [4.52, 7.496, 18.782], [8.788, 6.27, 13.038], [0.326, 4.577, 19.786], [10.808, 4.822, 21.965], [10.805, 7.545, 22.16], [10.816, 10.073, 21.961], [0.412, 6.538, 19.772], [2.064, 10.028, 23.916], [7.324, 9.83, 19.855], [3.808, 4.823, 21.967], [3.945, 4.472, 19.658], [10.809, 2.297, 22.159], [7.078, 2.27, 18.923], [5.806, 0.785, 19.581], [3.809, 7.543, 22.163], [9.057, 4.782, 23.921], [8.275, 6.717, 19.19], [7.313, 7.541, 22.154], [2.045, 9.409, 17.195], [7.25, 5.268, 19.857], [9.117, 7.374, 16.664], [2.063, 1.97, 23.969], [3.812, 0.824, 23.544], [10.264, 2.983, 16.979], [9.055, 7.226, 23.98], [6.785, 4.244, 18.113], [9.107, 8.943, 20.376], [2.096, 0.877, 20.514], [3.815, 10.068, 21.962], [7.309, 6.075, 23.549], [9.057, 3.412, 22.448], [4.943, 5.47, 16.147], [0.52, 10.021, 15.98], [5.414, 6.057, 19.952], [2.134, 3.846, 20.337], [7.308, 0.826, 23.548], [9.059, 8.662, 22.445], [0.51, 9.791, 18.683], [2.057, 4.778, 23.921], [9.063, 10.034, 23.913], [5.756, 3.458, 20.303], [9.921, 7.866, 18.792], [2.058, 8.659, 22.445], [1.043, 7.615, 17.365], [6.026, 8.867, 15.197], [1.542, 2.492, 16.117], [5.557, 1.975, 23.975], [5.558, 3.414, 22.447], [5.562, 8.66, 22.446], [2.053, 7.22, 23.975], [7.31, 10.071, 21.964], [10.804, 6.074, 23.551], [10.73, 6.161, 16.221], [8.574, 2.192, 17.478], [2.06, 3.412, 22.445], [3.806, 6.073, 23.552], [10.632, 4.826, 17.768], [9.057, 1.974, 23.974], [7.31, 4.819, 21.966], [3.816, 0.136, 19.893], [4.383, 2.765, 15.354], [6.024, 10.193, 11.512], [7.586, 5.071, 14.068], [7.564, 8.44, 16.345], [6.23, 4.974, 13.006], [3.786, 7.075, 14.062], [10.37, 3.356, 13.978], [9.702, 1.75, 15.086], [2.016, 5.248, 15.487], [6.08, 7.586, 17.393], [8.805, 3.542, 12.843], [2.114, 6.175, 13.95], [8.488, 1.027, 19.852], [7.04, 6.609, 15.159], [0.348, 2.436, 18.872], [9.738, 4.516, 15.399], [3.244, 6.01, 18.717], [3.069, 0.718, 18.094], [3.106, 8.91, 19.202], [7.684, 1.624, 15.83], [4.98, 7.314, 15.565], [8.904, 3.906, 20.237], [3.205, 1.774, 16.466], [4.065, 3.348, 17.906], [5.56, 3.72, 16.564], [0.775, 7.258, 14.452]]}, "run_times": ["melt and quench of 2 cells with the learned potential PET-MAD, 64 runs (169 atoms): 2,224 to 4,476 s each on 4 vCPUs (AMD EPYC, Intel Xeon).", "r²SCAN relaxation, 128 runs (169 atoms): 119 to 1,225 s each on 16 vCPUs (AMD EPYC, Intel Xeon).", "HSE06 single point, 4 runs (169 atoms): 440 to 830 s each on 16 vCPUs (AMD EPYC, Intel Xeon)."]}